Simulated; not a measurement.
{"material": "amorphous SiO₂/largely crystalline HfO₂ with an oxide layer of 75% Ga and 25% Ba", "family": "dipole layers between amorphous silica and largely crystalline hafnia", "design": {"dopant": "Ga", "codopant": "Ba", "share": 25}, "added_cations_1e14_per_cm2": {"Ba": 1.81, "Ga": 5.44}, "method": "Learned potentials made this structure. NEP89 quenched the two films, and PET-MAD relaxed them, and then, with every mass set to 25 u, melted the middle of the stack at 5000 K, held it at 3200 K for 4.5 ps, cooled it to 1400 K in 9 ps and then to 100 K, and relaxed it. r²SCAN at 500 eV (PAW, Γ point, dipole correction) then relaxed it for up to 12 steps, towards 0.12 eV/Å. Atoms tagged 0 stayed where the potentials put them, and those tagged 2 moved as one body. The undoped stacks' and crystalline oxides' values were calculated beforehand in the DFT code, with the same PAW files. A threshold shift is the vacuum step of a blank, which is the same stack with a layer of HfO₂, less this stack's.", "check_against_measurements": "This method missed its check: for six elements, differences between mean shifts were 0.32 V off, where 0.25 was allowed and predicting no change gives 0.44. That supports a large change's direction, and not its size. The other quantities are unchecked. No measured shift was compared for Ba. No measured shift was compared for Ga.", "limits": "There is no silicon channel, gate metal or fixed charge, and the layer was put at the interface by hand. The potentials have no explicit long-range electrostatics. PET-MAD's energies favour large dipoles more than r²SCAN's do, so it probably exaggerates differences between layers. The slab's free faces can set its gap. The melt's height is fixed by an assumed volume for each oxide, which the added thickness mostly repeats.", "note": "This is one small glass. Its step scatters from glass to glass by 0.6 to 1.2 V, depending on the layer, so only the mean of many is a prediction. A state's shares are as the DFT code divides it among the atoms, and another division would give other shares.", "zero_of_the_shifts": "The blank only adds HfO₂ to HfO₂, which should shift nothing, yet its vacuum step lies 0.26 ± 0.05 V from that of the stack with no layer, for an unknown cause. So the zero of these shifts is unsure by about that much, and those from the blank were mostly more negative than the measured ones.", "threshold_shift_of_all_cells_V": {"mean": -0.39, "standard_error": 0.079, "cells": 128, "mean_from_the_stack_with_no_layer": -0.126}, "r2SCAN": {"vacuum_step_hafnia_less_silica_eV": -1.624, "slab_gap_eV": 4.122, "highest_filled_state_shares": {"O": 0.93, "Si": 0.01, "Hf": 0.02, "Ba": 0.01, "Ga": 0.03}, "lowest_empty_state_shares": {"O": 0.59, "Si": 0.04, "Hf": 0.11, "Ba": 0.07, "Ga": 0.19}, "threshold_shift_V": 0.032, "largest_force_left_eV_per_angstrom": 0.257, "dopants": {"Ba": {"effective_coordination_number": 4.96, "oxygen_bond_angstrom": 2.676, "share_of_its_oxygens_on_Si": 0.42, "share_of_its_oxygens_on_Hf": 0.5}, "Ga": {"effective_coordination_number": 3.99, "oxygen_bond_angstrom": 1.862, "share_of_its_oxygens_on_Si": 0.35, "share_of_its_oxygens_on_Hf": 0.5}}, "Si_O_Si_bridges": 43, "oxygens_on_one_Si": 10, "O_O_bonds": 0}, "structure_from_the_learned_potentials": {"cell_angstrom": [10.5, 10.5, 29.0], "elements": "O O O Si O Si O Si O O O Si Si O Si O Si O O Si O O O Si Si O O O Si Si O Si O Si O Si O Si O Si O O Si O Si O O O O Si O O O O O O O O O O Si O Si O Si O O O O O Si O O O O O Hf O Hf Hf Hf Hf O O O O Hf O O Hf O O Hf O O Hf O O Hf O O O Hf O O O O Hf O Hf Hf O O O Hf O Hf O Hf O Hf O O Hf O O O O O O O O O O Hf Hf O Hf O Hf O O Hf O Ba O O Ga Ga Ga O O O O Ba Ga Ga Ga O O O O O", "tags": "0001011001011100000101101101110001101010100110110100101011000011010100011111211122112121222222122211211121212212221112121112222121121121221221121111111111111111111", "positions_angstrom": [[5.747, 2.725, 7.765], [1.735, 3.892, 5.797], [0.318, 4.396, 7.943], [6.32, 2.991, 9.256], [6.294, 5.914, 7.625], [4.743, 3.424, 11.754], [1.549, 6.273, 9.261], [0.259, 4.372, 6.316], [9.318, 0.576, 5.535], [8.346, 5.121, 12.448], [5.131, 6.697, 5.53], [0.066, 8.481, 11.751], [0.615, 4.96, 9.45], [1.348, 3.866, 10.409], [8.843, 1.992, 6.195], [10.344, 5.91, 5.912], [7.461, 5.685, 8.727], [9.013, 8.357, 6.175], [1.593, 8.544, 7.899], [5.404, 9.029, 11.877], [6.5, 4.325, 5.574], [5.348, 8.942, 10.241], [10.107, 9.972, 12.295], [5.953, 2.95, 6.176], [1.563, 7.879, 9.351], [6.18, 7.747, 12.467], [3.918, 0.04, 8.762], [9.834, 5.444, 10.292], [8.7, 6.106, 11.244], [4.164, 8.94, 9.147], [9.634, 3.344, 5.705], [9.035, 6.769, 6.377], [1.346, 0.962, 8.567], [1.618, 3.277, 11.917], [8.773, 1.507, 15.585], [6.416, 5.857, 5.996], [0.337, 8.526, 10.159], [2.049, 9.017, 6.416], [6.865, 1.675, 10.072], [10.226, 0.905, 8.598], [7.446, 6.38, 10.199], [4.352, 7.884, 7.868], [3.193, 3.701, 6.525], [10.254, 6.024, 17.573], [7.54, 1.603, 16.601], [0.735, 9.336, 5.559], [2.939, 8.358, 10.037], [4.973, 4.811, 12.466], [9.304, 1.963, 7.764], [6.879, 1.318, 11.674], [8.743, 6.346, 7.95], [9.842, 10.011, 7.871], [9.633, 4.167, 15.347], [4.4, 3.028, 5.612], [9.224, 7.545, 11.88], [3.531, 5.275, 7.006], [5.09, 3.549, 10.158], [3.211, 2.852, 11.96], [7.236, 1.981, 5.86], [2.794, 10.474, 6.524], [9.833, 9.723, 6.271], [7.792, 6.409, 5.422], [9.89, 1.004, 11.717], [8.41, 1.477, 12.239], [3.943, 6.858, 6.632], [9.767, 0.951, 10.121], [7.516, 4.09, 9.044], [1.342, 7.932, 12.524], [2.828, 7.73, 5.818], [3.059, 2.506, 7.647], [2.815, 0.906, 7.876], [6.445, 10.302, 12.121], [1.994, 0.303, 19.739], [3.633, 7.348, 17.577], [7.185, 5.174, 18.256], [9.804, 6.78, 14.561], [0.438, 5.649, 23.148], [4.247, 4.857, 18.749], [9.143, 4.336, 18.314], [0.327, 1.545, 19.45], [2.189, 8.314, 22.043], [7.437, 5.65, 23.148], [2.122, 7.822, 15.247], [4.916, 4.795, 16.201], [7.438, 6.902, 21.565], [2.025, 4.954, 16.198], [9.187, 8.313, 22.046], [5.775, 2.789, 19.698], [7.436, 4.178, 21.76], [5.684, 3.062, 22.05], [0.436, 9.428, 21.761], [9.186, 4.502, 23.575], [7.439, 0.397, 23.154], [7.435, 1.651, 21.573], [0.636, 1.957, 12.132], [0.437, 0.396, 23.155], [5.692, 9.75, 23.576], [2.187, 4.5, 23.578], [0.303, 7.417, 16.07], [2.155, 2.807, 19.853], [7.44, 9.431, 21.757], [5.658, 7.542, 19.846], [3.866, 6.69, 19.437], [9.246, 2.94, 19.904], [5.682, 1.694, 23.527], [7.56, 0.278, 17.559], [2.186, 6.942, 23.516], [0.379, 6.85, 19.435], [5.687, 6.945, 23.518], [3.936, 5.65, 23.146], [5.69, 3.769, 17.707], [3.934, 4.176, 21.758], [9.185, 9.748, 23.579], [9.189, 1.692, 23.527], [9.174, 9.442, 18.06], [2.293, 8.036, 19.918], [7.518, 6.903, 19.353], [2.185, 1.69, 23.529], [3.593, 6.226, 15.959], [5.685, 4.504, 23.572], [3.909, 1.183, 19.373], [9.233, 5.609, 19.817], [9.673, 9.017, 16.093], [2.185, 3.059, 22.053], [0.437, 6.901, 21.563], [3.938, 6.902, 21.563], [2.19, 9.748, 23.574], [7.041, 6.13, 14.625], [9.19, 6.943, 23.52], [9.129, 0.334, 19.657], [5.642, 0.224, 19.67], [0.437, 1.65, 21.571], [0.37, 3.123, 17.859], [3.533, 10.346, 17.772], [9.185, 3.062, 22.052], [2.361, 3.96, 18.205], [3.934, 1.651, 21.571], [5.69, 8.314, 22.044], [9.228, 8.162, 19.877], [3.939, 0.397, 23.154], [3.942, 9.43, 21.76], [0.178, 0.54, 17.634], [7.265, 1.292, 19.528], [0.437, 4.176, 21.761], [3.749, 1.086, 15.488], [7.754, 8.063, 17.826], [6.061, 2.08, 16.189], [10.454, 1.771, 16.3], [2.209, 9.371, 18.541], [0.915, 4.016, 14.874], [3.825, 2.543, 17.77], [7.766, 2.75, 17.803], [1.332, 4.308, 13.127], [1.922, 5.543, 19.341], [8.009, 8.717, 14.21], [8.664, 5.337, 14.268], [2.861, 8.028, 13.481], [5.759, 6.158, 13.342], [5.774, 2.288, 12.376], [4.029, 9.291, 12.748], [1.384, 2.252, 15.323], [4.134, 6.792, 14.106], [0.667, 8.42, 18.053]]}, "structure_after_r2SCAN": {"cell_angstrom": [10.5, 10.5, 29.0], "elements": "O O O Si O Si O Si O O O Si Si O Si O Si O O Si O O O Si Si O O O Si Si O Si O Si O Si O Si O Si O O Si O Si O O O O Si O O O O O O O O O O Si O Si O Si O O O O O Si O O O O O Hf O Hf Hf Hf Hf O O O O Hf O O Hf O O Hf O O Hf O O Hf O O O Hf O O O O Hf O Hf Hf O O O Hf O Hf O Hf O Hf O O Hf O O O O O O O O O O Hf Hf O Hf O Hf O O Hf O Ba O O Ga Ga Ga O O O O Ba Ga Ga Ga O O O O O", "tags": "0001011001011100000101101101110001101010100110110100101011000011010100011111211122112121222222122211211121212212221112121112222121121121221221121111111111111111111", "positions_angstrom": [[5.747, 2.725, 7.765], [1.735, 3.892, 5.797], [0.318, 4.396, 7.943], [6.301, 3.017, 9.252], [6.294, 5.914, 7.625], [4.725, 3.465, 11.755], [1.545, 6.303, 9.275], [0.259, 4.372, 6.316], [9.318, 0.576, 5.535], [8.369, 5.135, 12.402], [5.131, 6.697, 5.53], [0.004, 8.554, 11.693], [0.615, 4.985, 9.427], [1.362, 3.853, 10.322], [8.843, 1.992, 6.195], [10.344, 5.91, 5.912], [7.461, 5.685, 8.727], [9.013, 8.357, 6.175], [1.593, 8.544, 7.899], [5.436, 9.074, 11.772], [6.5, 4.325, 5.574], [5.405, 8.954, 10.149], [10.07, 10.045, 12.26], [5.953, 2.95, 6.176], [1.561, 7.907, 9.358], [6.107, 7.77, 12.414], [3.918, 0.04, 8.762], [9.832, 5.458, 10.272], [8.7, 6.143, 11.206], [4.17, 8.945, 9.123], [9.634, 3.344, 5.705], [9.035, 6.769, 6.377], [1.346, 0.962, 8.567], [1.582, 3.368, 11.858], [8.475, 1.884, 15.082], [6.416, 5.857, 5.996], [0.31, 8.583, 10.108], [2.049, 9.017, 6.416], [6.834, 1.693, 10.045], [10.226, 0.905, 8.598], [7.435, 6.395, 10.184], [4.352, 7.884, 7.868], [3.193, 3.701, 6.525], [10.271, 6.508, 17.261], [7.355, 2.042, 16.208], [0.735, 9.336, 5.559], [2.95, 8.374, 10.036], [4.98, 4.822, 12.51], [9.304, 1.963, 7.764], [6.872, 1.358, 11.641], [8.743, 6.346, 7.95], [9.842, 10.011, 7.871], [9.64, 4.352, 15.292], [4.4, 3.028, 5.612], [9.186, 7.596, 11.829], [3.531, 5.275, 7.006], [5.076, 3.59, 10.162], [3.175, 2.928, 12.007], [7.236, 1.981, 5.86], [2.794, 10.474, 6.524], [9.833, 9.723, 6.271], [7.792, 6.409, 5.422], [9.868, 1.083, 11.703], [8.393, 1.578, 12.197], [3.943, 6.858, 6.632], [9.772, 1.0, 10.113], [7.516, 4.09, 9.044], [1.306, 8.021, 12.431], [2.828, 7.73, 5.818], [3.059, 2.506, 7.647], [2.815, 0.906, 7.876], [6.512, 10.317, 12.046], [1.853, 0.802, 19.202], [3.383, 8.123, 17.351], [7.09, 5.677, 17.864], [9.867, 6.91, 14.443], [0.322, 6.188, 22.773], [4.094, 5.645, 17.96], [9.055, 4.83, 17.946], [0.208, 2.035, 19.048], [2.074, 8.853, 21.669], [7.321, 6.189, 22.773], [2.152, 8.255, 15.04], [4.946, 5.269, 15.658], [7.323, 7.441, 21.19], [1.992, 5.434, 15.932], [9.072, 8.852, 21.672], [5.664, 3.395, 19.285], [7.32, 4.717, 21.386], [5.569, 3.601, 21.676], [0.321, 9.967, 21.386], [9.07, 5.041, 23.201], [7.323, 0.936, 22.779], [7.32, 2.19, 21.198], [0.601, 2.054, 12.136], [0.322, 0.936, 22.78], [5.576, 10.289, 23.201], [2.072, 5.039, 23.203], [0.317, 7.901, 15.792], [2.126, 3.292, 19.541], [7.324, 9.97, 21.382], [5.563, 8.049, 19.454], [3.735, 7.256, 19.119], [9.052, 3.435, 19.52], [5.567, 2.233, 23.152], [7.409, 0.756, 17.207], [2.07, 7.481, 23.141], [0.285, 7.387, 19.09], [5.572, 7.484, 23.143], [3.82, 6.189, 22.772], [5.597, 4.277, 17.233], [3.818, 4.716, 21.383], [9.07, 10.288, 23.204], [9.073, 2.231, 23.152], [9.077, 9.971, 17.671], [2.177, 8.59, 19.59], [7.422, 7.409, 18.945], [2.069, 2.229, 23.154], [3.565, 6.691, 15.883], [5.569, 5.043, 23.198], [3.792, 1.751, 18.972], [9.125, 6.137, 19.432], [9.657, 9.468, 15.702], [2.07, 3.598, 21.678], [0.321, 7.44, 21.188], [3.822, 7.441, 21.188], [2.074, 10.287, 23.199], [7.092, 6.342, 14.54], [9.074, 7.482, 23.145], [9.013, 0.836, 19.302], [5.539, 0.828, 19.322], [0.321, 2.189, 21.196], [0.335, 3.703, 17.667], [3.504, 10.953, 17.366], [9.07, 3.601, 21.677], [2.211, 4.488, 17.936], [3.819, 2.19, 21.196], [5.574, 8.853, 21.669], [9.112, 8.684, 19.477], [3.824, 0.936, 22.779], [3.826, 9.969, 21.385], [-0.175, 1.192, 17.184], [7.182, 1.868, 19.15], [0.322, 4.716, 21.386], [3.607, 1.566, 15.059], [7.688, 8.53, 17.371], [5.868, 2.55, 15.865], [10.139, 2.332, 15.754], [2.28, 9.789, 18.067], [0.952, 4.467, 14.683], [3.711, 3.163, 17.42], [7.676, 3.243, 17.339], [1.253, 4.552, 12.907], [1.876, 6.076, 19.114], [7.799, 8.876, 14.181], [8.67, 5.537, 14.158], [2.862, 8.274, 13.278], [5.663, 6.213, 13.414], [5.722, 2.278, 12.352], [4.052, 9.484, 12.556], [1.282, 2.679, 15.085], [4.056, 7.026, 13.976], [0.585, 8.973, 17.715]]}, "run_times": ["melt and quench of 2 cells with the learned potential PET-MAD, 64 runs (163 atoms): 2,168 to 7,586 s each on 4 vCPUs (AMD EPYC, Intel Xeon).", "r²SCAN relaxation, 128 runs (163 atoms): 116 to 710 s each on 16 vCPUs (AMD EPYC, Intel Xeon).", "HSE06 single point, 4 runs (163 atoms): 454 to 679 s each on 16 vCPUs (AMD EPYC)."]}